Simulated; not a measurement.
{"formula": "Y2CrO5", "space_group": "Pnma", "property": "altermagnetism and spin splitting", "method": {"name": "r²SCAN+U (U = 1 eV on Cr)", "program": "dft", "known_error": "Its classing of a given order agreed with a second analysis for all 137 antiferromagnets in our tests, so it is as sure as the calculated order and structure."}, "notes": ["The remaining notes are on the crystal's structure and ground state.", "In our tests on oxides, the gap in r²SCAN with a U missed measured ones by 0.5 eV on average, and was about as often too wide as too narrow.", "r²SCAN+U can choose the wrong magnetic order, or give one to a crystal that really has none."], "caution": "The crystal's structure or ground state is in some doubt; see the notes after the results.", "structure": {"cell": {"a": 10.159, "b": 3.786, "c": 10.9}, "sites": [["Y", "4c", 0.1092, 0.25, 0.2216], ["Y", "4c", 0.1397, 0.25, 0.552], ["Cr", "4c", 0.1776, 0.25, 0.8761], ["O", "4c", 0.0112, 0.25, 0.8438], ["O", "4c", 0.2276, 0.25, 0.0362], ["O", "4c", 0.2755, 0.25, 0.3783], ["O", "4c", 0.2655, 0.25, 0.7309], ["O", "4c", 0.492, 0.25, 0.1044]], "relaxed_in": "r²SCAN+U (U = 1 eV on Cr)", "starting_structure": "a guess, made by putting other elements into a known structure and scaling its cell"}, "values": {"is_altermagnet": false, "largest_spin_moment_within_a_sphere_μB": 1.57, "best_other_order_less_best_altermagnet_meV_per_magnetic_atom": -0.5}, "ground_state": {"method": "r²SCAN+U", "program": "dft", "energy_above_hull_meV_per_atom": 17, "magnetic_order": "antiferromagnetic"}, "notes_on_the_results": {"notes": ["In the calculated order, spins are parallel out to 3.79 Å, and opposed in all of the Cr–Cr pairs at 4.89 Å and in all at 5.78 Å. The real crystal's pattern can be another.", "It isn't an altermagnet, since an inversion takes one spin's atoms to the other's, which makes the two spins' bands the same at every k-point. Of the orders that were searched, the best altermagnet lies 0.5 meV per Cr higher. That compares the best order of each sort on the structure and k-points of the search's rougher runs, and so leaves out what each gains by relaxing.", "The remaining notes are on the crystal's structure and ground state.", "The crystal's relaxation moved far from the starting structure."]}}